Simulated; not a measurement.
{"formula": "IrAs2", "space_group": "P2_1/c", "property": "the gap and the moments in a hybrid functional", "method": {"name": "a hybrid functional, starting from the crystal as relaxed in r²SCAN", "program": "dft", "settings": {"hybrid": "B3LYP"}, "run_in": "B3LYP", "as_run": ["The DFT code calculated the crystal as relaxed in r²SCAN, with no atom moved, in B3LYP, which has 20% exact exchange at every range, with parameters fitted to molecules."], "in_general": "Bands and any moments are made self-consistent in the hybrid from the ground state's magnetic order, with atoms held and without spin–orbit coupling. The less a crystal screens, the more exact exchange it needs. In our tests against 125 nonmagnetic solids' measured gaps, HSE06 was mostly nearer where PBE0 gave under 5 eV, which averaged 0.5 too wide. PBE0 was nearer above. Beyond 6.5 eV both fell short. The DFT code gives the levels and the moments, and our own scripts find the band edges among them."}, "notes": ["The DFT code calculated the crystal as relaxed in r²SCAN, with no atom moved, in B3LYP, which has 20% exact exchange at every range, with parameters fitted to molecules."], "structure": {"cell": {"a": 6.09, "b": 6.097, "c": 6.189, "beta": 112.89}, "sites": [["Ir", "4e", 0.2275, 0.0004, 0.2085], ["As", "4e", 0.1616, 0.1291, 0.8161], ["As", "4e", 0.3456, 0.6256, 0.1265]], "relaxed_in": "r²SCAN", "starting_structure": "a measured one from the Crystallography Open Database"}, "values": {"band_gap_by_B3LYP_in_eV": 1.67}, "notes_on_the_results": {"notes": ["Band gap (B3LYP): 1.67 eV, indirect, from a point near k = (0.43, 0.49, −0.54) to Γ. The least direct gap is 1.85 eV, at a point near k = (0.43, 0.49, −0.54). r²SCAN's own gap is 0.91 eV, from the zone-boundary point k = (0.5, 0, 0) to Γ, and its least direct gap is 1.20 eV. Here k is in the reciprocal axes of the conventional cell."]}, "run_times": {"this_calculation": ["B3LYP single point (12 atoms, 72 k-points): 30 s on 16 vCPUs (AMD EPYC).", "B3LYP single point with band energies (12 atoms, 72 k-points, bands at 8 k-points): 36 s on 16 vCPUs (AMD EPYC).", "Together these used 18 vCPU-minutes."]}}